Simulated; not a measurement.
{"property": "core-level binding energies and their shifts (XPS)", "surface": "bare Mo(110)", "species": "MeOH (methanol), adsorbed whole. Its O is bonded to 1 Mo of the surface.", "structure_from": "r²SCAN+rVV10 in our DFT code relaxed it, after a search with a learned potential. It's the lowest structure found in which the adsorbate stays whole, but the search also met a lower product of a reaction. In that functional it lies at -0.97 eV from the clean slab and the free adsorbate.", "series": ["Core levels after adsorption of water and the alcohols, ROH, on bare Mo(110), changing the group R", "Core levels after adsorption of MeOH on the close-packed faces of bare metals, changing the metal", "Core levels after adsorption of MeOH on the metals, nitrides and oxides that meet in selective deposition, changing the surface"], "slab": "The slab was cut from the bulk crystal, with 4 atomic layers. The lowest 2 are held at the bulk's places. Here its cell has 64 Mo, C, O and 4 H in all, on 1.12 nm², which makes 0.89 of the added species per nm².", "definition": "A binding energy is the energy that takes one electron out of that atom's core shell, with the other electrons relaxed and the nuclei held, as in the main line of an X-ray photoelectron spectrum (XPS). It counts from the Fermi level. For a shift from a gas, the clean face's work function is added. A shift is this line less the other, so that a positive one is a higher binding energy. Its initial-state part is the change in the depth of the shell's Kohn–Sham level without a hole, and its final-state part is the rest, which is negative where the hole is better screened. Satellites, multiplets and vibrations are left out.", "method": "Plane-wave PAW DFT in VASP 6.6.1, in r²SCAN, RPBE and PBEsol, all on that one structure, with a cutoff of 450 eV, real-space projectors, Gaussian smearing of 0.15 eV, a Γ-centred 3×3 mesh, and the Coulomb kernel cut off across the vacuum. The PAW files are Mo_sv, C, O and H. Each energy is the difference of two self-consistent total energies, with and without the hole (ΔSCF). The hole is spherical and has no spin, and the rest of the core is frozen. The runs have no spin. The electron goes to the Fermi level. Our own classical correction, for a charge and its mirror image with the calculated dipole, takes out the repulsion of the hole's periodic images. Charges are Bader's, from critic2, and count the hole's own. They're only a rough guide to a shift, since a hole makes its atom's basin swell, and the border between two atoms of one element moves easily. So a species' gain of Bader electrons overstates what the hole draws from the slab, most of all where its atom is bonded to the surface. A bond here is a distance within about 0.4 Å of the sum of two covalent radii.", "scale": "The calculation gives only differences, so each functional is made to match one measured line of each element, which no shift depends on: O 1s at 539.9 eV in H2O gas (as given by Ozaki et al., 2016); C 1s at 290.84 eV in CH4 gas (as given by Wang and Chong, 2025); Mo 3d5/2 at 227.9 eV from the Fermi level in molybdenum (as given by the X-Ray Data Booklet).", "known_errors": "Our lab check was on faces of metals, clean and with atoms or small molecules. r²SCAN missed 19 measured shifts of the substrate's own top atoms by 0.07 eV on average, or 20% of their mean size (RPBE by 0.06 eV and PBEsol by 0.06 eV), and by 0.1 at most, and had the right sign in 15 of the 15 of 0.2 eV or more. It missed 34 binding energies by 0.20 eV on average, or 0.05% (RPBE by 0.26 eV and PBEsol by 0.27 eV), and by 0.7 at most. In a change of those from one species or surface to another it missed by 0.29 eV, or 23% of the changes' mean size. That met our own marks. On the molecules by which we chose the PAW files, r²SCAN's shifts differed on average from those of all-electron PySCF, whose whole core relaxes, by 0.03 eV for O (2%; 8 molecules; 0.05 eV in the final-state part alone), 0.05 eV for C (1%; 10 molecules; 0.03 eV in the final-state part alone) and 0.17 eV for Mo (3%; 4 molecules; 0.04 eV in the final-state part alone). In tests on Al, Cu or Ru, a line moved by 0.02 eV on average and 0.07 at most with the holes twice as far apart, at the same coverage (6 holes, in PBEsol); by 0.01 eV on average and 0.02 at most with a finer k-mesh (6 holes, in PBEsol); by 0.04 eV on average and 0.14 at most with a cutoff of 600 eV and exact projectors (6 holes, in r²SCAN). At the top of a tall species the holes' distance moved one by 0.11 eV. No thicker slab of a metal was tested. No shift of a surface species from a free molecule was checked against measurements, and such a one also has the error of the face's vacuum level. The lines are for this coverage, and include the field of the species in the other cells. In three PBEsol tests outside metals, a quarter of the coverage moved a line by 0.14 to 0.37 eV, or 14 to 27% of the species' change to the vacuum level. A line also depends on its structure: bonds 0.02 Å shorter moved one molecule's Hf 4f by 0.22 eV.", "substrate": {"about": "Its own lines are of a hole in a supercell of 64 atoms of the bulk crystal, at the slab's calculated lattice. The scales' crystals have lattices of their own, so even a pure metal's line can differ a little from the one that sets its scale.", "binding_energy_eV": {"Mo 3d5/2": {"r²SCAN": 227.9, "RPBE": 227.9, "PBEsol": 227.9}}, "clean_face's_work_function_eV": {"r²SCAN": 4.63, "RPBE": 4.45, "PBEsol": 4.74}, "work_function_with_the_species_in_r²SCAN_eV": 3.91}, "lines": [{"line": "O 1s", "atom": "O1", "which_is": "O in MeOH, bonded to H and C, and to Mo of the surface", "atoms_like_it_with_itself": 1, "bond_lengths_ang": {"H": [0.97], "C": [1.44], "surface Mo": [2.25]}, "height_over_the_clean_face's_outermost_heavy_atom_ang": 2.4, "binding_energy_eV": {"r²SCAN": 533.51, "RPBE": 533.46, "PBEsol": 533.49}, "shifts": [{"from": "free MeOH's O bonded to H and C", "eV": {"r²SCAN": -0.96, "RPBE": -1.18, "PBEsol": -0.95}, "initial-state_part_in_r²SCAN_eV": 2.58, "final-state_part_in_r²SCAN_eV": -3.54}], "in_r²SCAN": {"bader_charge_without_and_with_the_hole_e": [-1.25, -0.95], "species'_gain_of_bader_electrons_with_the_hole": 0.51, "correction_for_the_hole's_images_already_included_eV": -0.01}}, {"line": "C 1s", "atom": "C2", "which_is": "C in MeOH, bonded to 3 H and O", "atoms_like_it_with_itself": 1, "bond_lengths_ang": {"H": [1.09, 1.09, 1.09], "O": [1.44]}, "height_over_the_clean_face's_outermost_heavy_atom_ang": 3.3, "binding_energy_eV": {"r²SCAN": 286.64, "RPBE": 286.55, "PBEsol": 286.45}, "shifts": [{"from": "free MeOH's C bonded to 3 H and O", "eV": {"r²SCAN": -1.22, "RPBE": -1.44, "PBEsol": -1.29}, "initial-state_part_in_r²SCAN_eV": 1.51, "final-state_part_in_r²SCAN_eV": -2.73}], "in_r²SCAN": {"bader_charge_without_and_with_the_hole_e": [0.39, -0.68], "species'_gain_of_bader_electrons_with_the_hole": 0.46, "correction_for_the_hole's_images_already_included_eV": -0.05}}, {"line": "Mo 3d5/2", "atom": "Mo3", "which_is": "surface Mo bonded to 10 Mo, and to O of the species", "atoms_like_it_with_itself": 1, "bond_lengths_ang": {"Mo": "2.73 to 3.17", "species O": [2.25]}, "height_over_the_clean_face's_outermost_heavy_atom_ang": 0.1, "binding_energy_eV": {"r²SCAN": 227.91, "RPBE": 227.87, "PBEsol": 227.88}, "shifts": [{"from": "the substrate's own line", "eV": {"r²SCAN": 0.01, "RPBE": -0.03, "PBEsol": -0.01}, "initial-state_part_in_r²SCAN_eV": 0.15, "final-state_part_in_r²SCAN_eV": -0.14}], "in_r²SCAN": {"bader_charge_without_and_with_the_hole_e": [0.19, -0.24], "correction_for_the_hole's_images_already_included_eV": 0.0}}], "agreement_of_the_functionals": {"shifts_whose_sign_they_agree_on": 2, "shifts_whose_sign_they_disagree_on": 0, "other_shifts_within_0.1_eV_of_zero_in_one_or_more": 1, "their_mean_span": "0.16 eV, or 22% of the shifts' mean size"}, "clean_face's_top_atoms'_binding_energies_in_r²SCAN_eV": ["Mo bonded to 10 Mo, 0.0 Å deep: 227.71", "Mo bonded to 14 Mo, 2.1 Å deep: 228.03"], "structure": {"about": "In Å, with z along the outward normal. The atoms with lines are numbered, and the rest of the species and the slab's nearest atoms follow.", "cell_ang": [[10.891, 0.0, 0.0], [-3.63, 10.268, 0.0], [0.0, 0.0, 21.0]], "atoms": ["O1 0.00 0.00 0.00", "C2 -0.01 -1.12 0.92", "Mo3 -0.08 -0.08 -2.25", "H 0.84 -1.77 0.73", "H 0.00 -0.74 1.94", "H -0.94 -1.66 0.73", "H 0.74 0.59 0.19", "Mo -2.80 -0.09 -2.37", "Mo -0.98 -1.37 -4.49", "Mo 0.83 1.20 -4.49", "Mo -0.98 2.50 -2.37", "Mo 0.83 -2.66 -2.38", "Mo 2.67 -0.07 -2.38", "Mo -1.87 1.19 -4.48", "Mo 1.73 -1.36 -4.48", "Mo -1.90 -2.67 -2.36", "Mo 1.76 2.50 -2.36"]}, "run_times": ["the ground state of a slab in VASP, in PBEsol and then RPBE and then r²SCAN (70 atoms): 1,546 s on 16 vCPUs (AMD EPYC).", "a core hole of a slab in VASP, in PBEsol and then RPBE and then r²SCAN, 3 runs (70 atoms): 2,503 to 3,509 s each on 16 vCPUs (AMD EPYC)."]}